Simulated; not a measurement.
{"formula": "K6MgO4", "space_group": "P6_3mc", "property": "Raman spectrum", "method": {"name": "harmonic modes at Γ, from force constants, Born charges and Raman tensors by perturbation theory in r²SCAN, with Placzek's formula for a powder's areas at 532 nm and 300 K, off resonance", "program": "The DFT code, with our own scripts for the modes, their symmetries and their areas", "known_error": "In our tests on 40 insulators, half of 110 measured Raman lines were met within 1.4%, and nine in ten within 7%; the line of largest area was the one that is measured strongest in 8 of 10 crystals (whose spectra we took from memory), and no efficiency was set against a measured one."}, "notes": ["Strongest means of largest area. Widths aren't calculated, and a narrow line may stand taller.", "Only a few kinds of bond are examined in naming a mode's motion, so it may also stretch others.", "Stability away from Γ wasn't calculated.", "The remaining notes are on the crystal's structure and ground state.", "The gap in r²SCAN is typically 20 to 30% too narrow, by our tests."], "caution": "Some of these results are doubtful; see the notes after them.", "structure": {"cell": {"a": 8.451, "c": 6.571}, "sites": [["K", "6c", 0.1444, 0.8556, 0], ["K", "6c", 0.4645, 0.5355, 0.322], ["Mg", "2b", "1/3", "2/3", 0.717], ["O", "2b", "1/3", "2/3", 0.0219], ["O", "6c", 0.2016, 0.7984, 0.6172]], "relaxed_in": "r²SCAN", "starting_structure": "a calculated one from the Materials Project"}, "values": {"lines_allowed_by_symmetry": 28, "strongest_line_cm-1": 149, "strongest_line_percent_of_area": 34, "strongest_line_efficiency_1e-9_per_cm_per_sr": 54, "total_efficiency_1e-9_per_cm_per_sr": 160, "lines": [{"frequency_cm-1": 90, "symmetry": "E2", "area_percent_of_strongest": "<1", "kinetic_energy_and_motion": "K 99%"}, {"frequency_cm-1": 93, "symmetry": "E1", "area_percent_of_strongest": "<1", "kinetic_energy_and_motion": "K 97%"}, {"frequency_cm-1": 98, "symmetry": "E2", "area_percent_of_strongest": 18, "kinetic_energy_and_motion": "K 96%"}, {"frequency_cm-1": 111, "symmetry": "E2", "area_percent_of_strongest": "<1", "kinetic_energy_and_motion": "K 95%"}, {"frequency_cm-1": 118, "symmetry": "E1", "area_percent_of_strongest": 1, "kinetic_energy_and_motion": "K 95%"}, {"frequency_cm-1": 125, "symmetry": "E2", "area_percent_of_strongest": 5, "kinetic_energy_and_motion": "K 99%"}, {"frequency_cm-1": 126, "symmetry": "E1", "area_percent_of_strongest": "<1", "kinetic_energy_and_motion": "K 88%"}, {"frequency_cm-1": 128, "symmetry": "A1", "area_percent_of_strongest": 1, "kinetic_energy_and_motion": "K 94%"}, {"frequency_cm-1": 145, "symmetry": "E2", "area_percent_of_strongest": 14, "kinetic_energy_and_motion": "K 70%, O 22%"}, {"frequency_cm-1": 149, "symmetry": "A1", "area_percent_of_strongest": 100, "kinetic_energy_and_motion": "K 90%"}, {"frequency_cm-1": 161, "symmetry": "A1", "area_percent_of_strongest": 6, "kinetic_energy_and_motion": "K 93%"}, {"frequency_cm-1": 170, "symmetry": "E1", "area_percent_of_strongest": "<1", "kinetic_energy_and_motion": "K 97%"}, {"frequency_cm-1": 177, "symmetry": "E2", "area_percent_of_strongest": 3, "kinetic_energy_and_motion": "K 88%"}, {"frequency_cm-1": 185, "symmetry": "E1", "area_percent_of_strongest": "<1", "kinetic_energy_and_motion": "K 63%, O 32%"}, {"frequency_cm-1": 196, "symmetry": "E2", "area_percent_of_strongest": 13, "kinetic_energy_and_motion": "O 71%, K 16%"}, {"frequency_cm-1": 204, "symmetry": "E1", "area_percent_of_strongest": 3, "kinetic_energy_and_motion": "K 64%, O 35%"}, {"frequency_cm-1": 215, "symmetry": "E2", "area_percent_of_strongest": 1, "kinetic_energy_and_motion": "O 63%, K 30%"}, {"frequency_cm-1": 218, "symmetry": "A1", "area_percent_of_strongest": 4, "kinetic_energy_and_motion": "K 47%, O 44%"}, {"frequency_cm-1": 219, "symmetry": "E1", "area_percent_of_strongest": 9, "kinetic_energy_and_motion": "O 86%; turns MgO₄ groups"}, {"frequency_cm-1": 264, "symmetry": "E2", "area_percent_of_strongest": 1, "kinetic_energy_and_motion": "O 95%; bends MgO₄ groups"}, {"frequency_cm-1": 285, "symmetry": "E1", "area_percent_of_strongest": 7, "kinetic_energy_and_motion": "O 93%; bends MgO₄ groups"}, {"frequency_cm-1": 309, "symmetry": "E1", "area_percent_of_strongest": "<1", "kinetic_energy_and_motion": "O 81%, Mg 16%; bends MgO₄ groups"}, {"frequency_cm-1": 341, "symmetry": "A1", "area_percent_of_strongest": 11, "kinetic_energy_and_motion": "O 75%, Mg 23%; bends MgO₄ groups"}, {"frequency_cm-1": 366, "symmetry": "E2", "area_percent_of_strongest": 7, "kinetic_energy_and_motion": "O 97%; bends MgO₄ groups"}, {"frequency_cm-1": 422, "symmetry": "E2", "area_percent_of_strongest": 35, "kinetic_energy_and_motion": "Mg 66%, O 33%; stretches Mg–O antisymmetrically"}, {"frequency_cm-1": 431, "symmetry": "E1", "area_percent_of_strongest": 6, "kinetic_energy_and_motion": "Mg 58%, O 40%; stretches Mg–O antisymmetrically"}, {"frequency_cm-1": 437, "symmetry": "A1", "area_percent_of_strongest": 46, "kinetic_energy_and_motion": "O 91%; stretches Mg–O"}, {"frequency_cm-1": 459, "symmetry": "A1", "area_percent_of_strongest": 2, "kinetic_energy_and_motion": "O 58%, Mg 41%; stretches Mg–O antisymmetrically"}], "optical_modes_by_where_symmetry_allows_them": {"Raman": "11E2", "Raman and infrared": "7A1 + 10E1", "neither Raman nor infrared": "3A2 + 8B1 + 3B2"}, "mean_electronic_permittivity": 2.93}, "ground_state": {"method": "r²SCAN", "program": "dft", "energy_above_hull_meV_per_atom": 0, "magnetic_order": "none"}, "notes_on_the_results": {"notes": ["In the vibration at 149 cm⁻¹, with the largest move of an atom taken as 0.1 Å, the first-order changes of length include −0.06 to +0.10 Å for K–O (2.65 to 2.93 Å long, and changing most at 2.77).", "For the three strongest lines, the sites with at least 15% of the kinetic energy are: K1 (74%) and K2 (16%) in the A1 line at 149 cm⁻¹; O2 (88%) in the A1 line at 437 cm⁻¹; Mg (66%) and O2 (29%) in the E2 line at 422 cm⁻¹. An element's sites are numbered in the structure's order.", "With a least direct gap of only 2.24 eV in r²SCAN, the Raman strengths are rough, and in our test a gap of 1.2 eV gave ZnO the wrong strongest line. They grow fast as a gap narrows, so any error in the gap shows in them, and a laser of 2.33 eV that is near the real gap, or above it, gives other strengths, by resonance.", "Polar modes are given at their transverse frequencies, with only the Raman area that is scattered within about 15 cm⁻¹ of those. Their longitudinal and oblique waves scatter at other frequencies, up to 516 cm⁻¹, and are left out of the lines, the total and the shares."]}, "run_times": {"this_property": ["r²SCAN DFPT Γ-point phonons, permittivity and Born charges with their ground state (22 atoms, 4×4×4 k-mesh, further k-points of its own for the field's response): 73 s on 16 vCPUs (AMD EPYC).", "r²SCAN DFPT Raman tensors and χ⁽²⁾ with their ground state (22 atoms, 36 k-points, further k-points of its own for the field's response): 91 s on 16 vCPUs (AMD EPYC).", "Together these used 44 vCPU-minutes."]}}